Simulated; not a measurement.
{"formula": "CaAg2V4O12", "space_group": "P4/nbm", "property": "relaxed structure and formation energy", "method": {"name": "r²SCAN", "program": "dft", "known_error": "On oxides and halides in our tests, it missed measured formation enthalpies by 0.07 eV per atom and volumes by 1% on average. Its competing phases and elements may have used any of our builds. Put on one zero, their energies agreed within 0.13 meV per atom in nine of ten, but about one magnetic run in fifty ended in another state."}, "notes": ["A learned potential took the relaxation's first steps, and DFT finished it. No distortion of lower symmetry was looked for, except any that an order of spins or orbitals brings, so the crystal may be unstable against one.", "The hull is built from a list of measured and predicted phases of these elements, in the same method. Most of those were relaxed by a learned potential and then loosely by DFT, which in a few left the potential's cell as it was.", "In our tests the cohesive energies of 22 transition metals missed by 0.4 eV per atom on average, and a compound carries its elements' errors in proportion.", "A label such as O1 counts that element's sites, in the structure's order.", "The formation energy is relative to fcc Ag, fcc Ca, bcc V and O₂ molecules.", "Our list of phases has no other structure of this formula, so none was compared.", "r²SCAN puts Cu's and Ag's filled d levels too high, so such a compound's gap is typically 0.8 to 1.5 eV too narrow, and can close."], "values": {"formation_energy_eV_per_atom": -2.328, "energy_above_hull_meV_per_atom": 0, "cohesive_energy_eV_per_atom": 5.52, "band_gap_eV": 2.0, "gap_is_direct": false, "least_direct_gap_eV": 2.01, "density_g_per_cm3": 4.07, "volume_Å3_per_atom": 13.98, "magnetic_order": "none", "dimensions_of_bonding": 3, "is_polar": false, "nearest_neighbours_Å": {"V–O": 1.66, "Ag–O": 2.36, "Ca–O": 2.45}, "neighbours": {"Ag": "6 O (4 at 2.36 and 2 at 2.59 Å) [AgO₆ octahedron, angles 83 to 97°]", "Ca": "8 O at 2.45 Å [CaO₈ square antiprism]", "V": "4 O (2 at 1.66 and 2 at 1.79 Å) [VO₄ tetrahedron, angles 107 to 114°]", "O1": "2 V at 1.79 Å (131° apart) and 1 Ag at 2.59 Å", "O2": "1 V at 1.66 Å, 1 Ag at 2.36 Å and 1 Ca at 2.45 Å"}, "shortest_distances_of_other_pairs_Å": {"V–V": 3.26, "Ag–V": 3.6, "Ag–Ca": 3.65, "Ca–V": 3.79}, "lowest_mixture_of_other_formulas": [{"formula": "AgVO3", "space_group": "Cm", "share_of_atoms": 0.526, "formation_energy_eV_per_atom": -1.854, "structure_is_from": "the Materials Project"}, {"formula": "CaV2O6", "space_group": "C2/m", "share_of_atoms": 0.474, "formation_energy_eV_per_atom": -2.817, "structure_is_from": "the Materials Project"}], "energy_above_that_mixture_meV_per_atom": -18}, "structure": {"origin_choice": 2, "cell": {"a": 10.337, "c": 4.972}, "sites": [["Ag", "4e", 0, 0, 0], ["Ca", "2a", 0.25, 0.25, 0], ["V", "8l", 0.5267, 0.25, 0.5], ["O", "8m", 0.1299, 0.8701, 0.353], ["O", "16n", 0.0606, 0.1815, 0.2596]], "relaxed_in": "r²SCAN", "before_relaxation": {"source": "a calculated one from the Materials Project", "space_group": "P4/nbm", "origin_choice": 2, "cell": {"a": 10.521, "c": 5.083}, "sites": [["Ag", "4e", 0, 0, 0], ["Ca", "2a", 0.25, 0.25, 0], ["V", "8l", 0.5263, 0.25, 0.5], ["O", "8m", 0.1294, 0.8706, 0.3553], ["O", "16n", 0.0609, 0.1817, 0.2584]]}}, "notes_on_the_results": {"notes": ["Through its 6 O, Ag shares edges with 2 Ca, and corners with 8 V. Through its 8 O, Ca shares edges with 4 Ag, and corners with 8 V. Through its 4 O, V shares corners with 4 Ag, 2 Ca and 2 V (V–O–V 131°).", "The relaxed crystal is itself among the listed phases, one from the Materials Project, and the Materials Project or the COD lists a sample in its space group.", "No moments survive from a start with parallel spins.", "The band gap is indirect, from Z to Γ. The least direct gap lies at Z."]}, "run_times": {"relaxation_and_ground_state": ["The learned potential PET-OMat, first guess at the structure, which DFT may not use (38 atoms): 15 s on 4 vCPUs (AMD EPYC).", "r²SCAN single point (38 atoms, 24 k-points, spin-polarised): 34 s on 4 vCPUs (AMD EPYC).", "r²SCAN single point (38 atoms, 72 k-points): 12 s on 16 vCPUs (AMD EPYC).", "r²SCAN relaxation (38 atoms, 24 k-points, 7 steps): 14 s on 16 vCPUs (AMD EPYC).", "r²SCAN single point with band energies (38 atoms, 24 k-points, bands at 39 k-points): 20 s on 16 vCPUs (AMD EPYC).", "r²SCAN single point with band energies (38 atoms, 24 k-points, bands at 6 k-points): 22 s on 4 vCPUs (AMD EPYC).", "Together these used 17 vCPU-minutes."]}}